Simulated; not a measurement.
{"formula": "Sm2O3", "space_group": "C2/m", "property": "relaxed structure and ground state", "method": {"name": "revPBE", "program": "our DFT code", "in_general": "The crystal is relaxed with density functional theory in our DFT code, a plane-wave PAW code, using revPBE, a GGA functional, with spin. DFT starts from a learned potential's guess (PET-MAD or PET-OMat) where that lies near the starting structure, and from the starting structure too where the guess goes far. A few collinear magnetic orders are tried wherever a moment survives, and the relaxation keeps the starting symmetry unless such an order lowers it. All this is at 0 K, for perfectly ordered crystals, without zero-point energy, spin–orbit coupling, a Hubbard U or long-range dispersion forces.", "caveats": ["Holding 4f in the core can leave false steps in formation energy against La and Lu, which keep it in the valence. We haven't measured them in revPBE. A frozen 4f shell overstates the lanthanides' contraction. In our r²SCAN tests against measured cells, insulators' volumes were typically 2% too large with Pr or Nd and 1 to 2% too small with Dy to Tm, against 0.5% too large with Y, La or Lu.", "Our PAW files hold the 4f electrons of Sm in the core, as those of a trivalent ion, so its 4f moments and levels are left out unless a method treats that shell by name."]}, "notes": ["Sm is calculated as trivalent, with its 4f electrons held in the core, so their moment and levels are left out. Its PAW file is pslibrary's, regenerated by Quantum ESPRESSO 7.5's atomic code with an added f projector that was set by agreement with VASP.", "Holding 4f in the core can leave false steps in formation energy against La and Lu, which keep it in the valence. We haven't measured them in revPBE. A frozen 4f shell overstates the lanthanides' contraction. In our r²SCAN tests against measured cells, insulators' volumes were typically 2% too large with Pr or Nd and 1 to 2% too small with Dy to Tm, against 0.5% too large with Y, La or Lu."], "structure": {"cell": {"a": 14.535, "b": 3.643, "c": 8.971, "beta": 100.48}, "sites": [["Sm", "4i", 0.1346, 0, 0.4893], ["Sm", "4i", 0.1917, 0, 0.1376], ["Sm", "4i", 0.468, 0, 0.1867], ["O", "2a", 0, 0, 0], ["O", "4i", 0.0281, 0, 0.6567], ["O", "4i", 0.2952, 0, 0.3765], ["O", "4i", 0.3249, 0, 0.029], ["O", "4i", 0.3717, 0, 0.7174]], "relaxed_in": "revPBE", "starting_structure": "a measured one from the Crystallography Open Database", "before_relaxation": {"space_group": "C2/m", "cell": {"a": 14.197, "b": 3.627, "c": 8.856, "beta": 99.99}, "sites": [["Sm", "4i", 0.1346, 0, 0.49], ["Sm", "4i", 0.19, 0, 0.1378], ["Sm", "4i", 0.4663, 0, 0.1879], ["O", "2a", 0, 0, 0], ["O", "4i", 0.0259, 0, 0.6562], ["O", "4i", 0.2984, 0, 0.3738], ["O", "4i", 0.325, 0, 0.0265], ["O", "4i", 0.3711, 0, 0.7136]]}}, "values": {"volume_Å3_per_atom": 15.57, "density_g_per_cm3": 7.44, "formation_energy_eV_per_atom": -3.226, "band_gap_eV": 3.78, "least_direct_gap_eV": 3.93, "magnetic_order_without_4f_moments": "none"}, "measured": ["Measured at an unlisted temperature: a = 14.197 Å, b = 3.627 Å, c = 8.856 Å and β = 99.99° (Schleid and Meyer, Journal of the Less-Common Metals 149, 73, 1989; COD 1530724). The relaxed volume is 4.0% larger. In the measured cell, the relaxed fractional coordinates put every atom within 0.06 Å of its measured place."], "notes_on_the_results": {"notes": ["Relaxed Sm₂O₃: space group C2/m, 15 atoms in the primitive cell, 15.57 Å³ per atom, 7.44 g/cm³", "Neighbours: Sm1 has 7 O at 2.32 to 2.71 Å. Sm2 has 7 O (6 at 2.32 to 2.51 and 1 at 2.84 Å). Sm3 has 6 O (3 at 2.29, 1 at 2.33 and 2 at 2.57 Å) [SmO₆ octahedron, uneven bonds, angles 81 to 107°; 1 more O at 3.28 Å]. O1 has 6 Sm (4 at 2.57 and 2 at 2.84 Å). O2 has 4 Sm (2 at 2.29, 1 at 2.35 and 1 at 2.49 Å). O3 has 4 Sm (2 at 2.32, 1 at 2.38 and 1 at 2.71 Å). O4 has 4 Sm (1 at 2.29, 1 at 2.32 and 2 at 2.34 Å). O5 has 5 Sm (1 at 2.33, 2 at 2.51 and 2 at 2.59 Å). The shortest Sm–Sm distance is 3.41 Å.", "Formation energy: −3.226 eV per atom, from rhombohedral Sm (space group R-3m) and O₂ molecules.", "Magnetism: no moments survive from a start with parallel spins. Sm's 4f moment is left out, since its 4f electrons are held in the core.", "Band gap (revPBE): 3.78 eV, indirect, from Γ to the zone-boundary point k = (1, 0, 0). The least direct gap is 3.93 eV, at a point near k = (0.82, 0, −0.13). Here k is in the reciprocal axes of the conventional cell."]}, "run_times": {"this_calculation": ["Our DFT code, revPBE single point, 2 runs (15 atoms): 16 s (160 k-points) and 18 s (60 k-points, spin-polarised) on 4 vCPUs (Intel Xeon).", "Our DFT code, revPBE relaxation (15 atoms, 60 k-points, 7 steps): 29 s on 4 vCPUs (AMD EPYC).", "Our DFT code, revPBE single point with band energies, 3 runs (15 atoms, 60 k-points): from 6 s (bands at 11 k-points) to 18 s (bands at 12 k-points) on 4 vCPUs, summing to 40 s.", "Together these used 6.9 vCPU-minutes."]}}